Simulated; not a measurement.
{"formula": "Li2CO3", "space_group": "P6_3/mcm", "property": "band gap", "method": {"name": "HSE06, without phonons or spin–orbit coupling, but for the values that name the coupling", "program": "dft"}, "notes": ["The remaining notes are on the crystal's structure and ground state.", "A real form can lie above another if it is made at high pressure or temperature. DFT can also misrank two forms, as r²SCAN puts rutile above anatase, and hcp Co above bcc."], "caution": "The crystal's structure or ground state is in some doubt; see the notes after the results.", "structure": {"cell": {"a": 4.587, "c": 5.296}, "sites": [["Li", "4d", "1/3", "2/3", 0], ["C", "2a", 0, 0, 0.25], ["O", "6g", 0.2813, 0, 0.25]], "relaxed_in": "r²SCAN", "starting_structure": "a calculated one from the Materials Project"}, "values": {"band_gap_eV": 5.79, "gap_type": "indirect", "valence_top_at": "K", "conduction_bottom_at": "Γ", "least_direct_gap_eV": 6.32, "least_direct_gap_at": "K", "band_gap_with_spin_orbit_eV": 5.79}, "measured": ["Measured on Li2CO3 (C2/c): optical gap 7.5 eV (roughly, between 7.1 and 7.6 eV by the onset's assumed shape, at 295 K, by reflection electron energy loss spectroscopy)."], "ground_state": {"method": "r²SCAN", "program": "dft", "energy_above_hull_meV_per_atom": 47, "band_gap_eV": 4.46, "magnetic_order": "none"}, "notes_on_the_results": {"notes": ["Spin–orbit coupling doesn't change the gap in r²SCAN on this structure, and so is taken not to change HSE06's.", "The remaining notes are on the crystal's structure and ground state.", "The crystal lies 47 meV per atom above another structure of this formula, a measured one (COD 9009642) in space group C2/c."], "on_the_method": {"known_error": "In our tests on crystals other than halides to which it gave 4 to 6 eV, HSE06 missed 14 measured band gaps by 0.4 eV on average, nearly always too narrow, and 28 edges of absorption by as much, either way."}}, "run_times": {"this_property": ["HSE06 single point with band energies (12 atoms, 4×4×4 k-mesh, bands at 2 k-points): 8 s on 16 vCPUs (AMD EPYC).", "r²SCAN+SOC single point with band energies (12 atoms, 5×5×5 k-mesh, with a search for the band edges over many further k-points): 7 s on 16 vCPUs (AMD EPYC).", "Together these used 4.0 vCPU-minutes.", "Of these, the runs added for a study of the band edges with spin–orbit coupling (methods run: r²SCAN+SOC) used 1.9 vCPU-minutes.", "A calculation may also rest on runs that weren't added for it."]}}